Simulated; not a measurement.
{"formula": "Tm2Sn2O7", "space_group": "Fd-3m", "property": "band gap", "method": {"name": "HSE06, without phonons or spin–orbit coupling, but for the values that name the coupling", "program": "our DFT code"}, "notes": ["Real 4f levels can lie within the gap, and absorb light below it.", "The remaining notes are on the crystal's structure and ground state.", "Tm is calculated as trivalent, with its 4f electrons held in the core, so their moment and levels are left out. Its PAW file is pslibrary's, regenerated with an added f projector that was set by agreement with VASP.", "Tm's empty 4f level may really lie below the conduction band, and narrow the gap.", "The ground state's values with spin–orbit coupling are our DFT code's without it, plus the changes that VASP finds in r²SCAN, since our DFT code can't add it with our PAW files that hold 4f electrons in the core."], "structure": {"origin_choice": 2, "cell": {"a": 10.298}, "sites": [["Tm", "16c", 0, 0, 0], ["Sn", "16d", 0.5, 0.5, 0.5], ["O", "8a", 0.125, 0.125, 0.125], ["O", "48f", 0.4096, 0.125, 0.125]], "relaxed_in": "r²SCAN", "starting_structure": "a calculated one from the Materials Project"}, "values": {"band_gap_eV": 4.5, "gap_type": "direct", "valence_top_at": "Γ", "conduction_bottom_at": "Γ", "least_direct_gap_eV": 4.5, "band_gap_with_spin_orbit_eV": 4.48, "least_direct_gap_with_spin_orbit_eV": 4.48}, "ground_state": {"method": "r²SCAN", "program": "our DFT code", "energy_above_hull_meV_per_atom": 0, "band_gap_eV": 3.55, "band_gap_with_spin_orbit_eV": 3.54, "magnetic_order_without_4f_moments": "none"}, "notes_on_the_results": {"notes": ["The gap with spin–orbit coupling is HSE06's, less the 0.02 eV that the coupling takes from the gap in VASP's r²SCAN on this structure. That is only an estimate. The least direct gap with it is estimated in the same way. The coupling can't be added in our DFT code, since our PAW files with 4f electrons in the core are only scalar-relativistic."], "on_the_method": {"known_error": "In our tests on crystals other than halides to which it gave 4 to 6 eV, HSE06 missed 14 measured band gaps by 0.4 eV on average, nearly always too narrow, and 28 edges of absorption by as much, either way."}}, "run_times": {"this_property": ["Our DFT code, HSE06 single point with band energies (22 atoms, 3×3×3 k-mesh, bands at 3 k-points): 79 s on 16 vCPUs (AMD EPYC)."]}}